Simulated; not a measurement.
{"formula": "K3Fe(SO4)3", "space_group": "R-3", "property": "magnetic ground state among collinear orders", "method": {"name": "r²SCAN+U (U = 2.5 eV on Fe)", "program": "dft", "known_error": "On oxides and halides with a U in our tests, it told rightly whether a magnet has a net moment or is an antiferromagnet in 158 of 184, missed measured ordered moments by 0.3 μB on average, and gave an order to 10 of 11 that really have none. Its competing phases and elements may have used any of our builds. Put on one zero, their energies agreed within 0.13 meV per atom in nine of ten, but about one magnetic run in fifty ended in another state."}, "notes": ["The moments are spins alone, and a site's is that within a sphere whose radius is about 0.4 of its atom's shortest bond.", "A label such as Fe1 counts that element's sites, in the structure's order.", "In our tests on oxides, the gap in r²SCAN with a U missed measured ones by 0.5 eV on average, and was about as often too wide as too narrow."], "caution": "Some of these results are doubtful; see the notes after them.", "structure": {"cell": {"a": 14.555, "c": 9.223}, "sites": [["K", "18f", 0.0281, 0.4428, 0.3061], ["Fe", "3a", 0, 0, 0], ["Fe", "3b", 0, 0, 0.5], ["S", "18f", 0.0214, 0.1728, 0.2466], ["O", "18f", 0.0187, 0.8943, 0.6183], ["O", "18f", 0.0257, 0.8996, 0.8812], ["O", "18f", 0.024, 0.7571, 0.7528], ["O", "18f", 0.0925, 0.8635, 0.2422]], "relaxed_in": "r²SCAN+U (U = 2.5 eV on Fe)", "starting_structure": "a guess, made by putting other elements into another crystal's structure, and relaxing or resizing it with learned potentials"}, "values": {"magnetic_order": "ferrimagnetic", "kind_of_order_is_decided_in_this_method": true, "net_moment_μB_per_formula_unit": 0.0, "site_moments_μB": {"Fe1": 4.07, "Fe2": -4.07, "O1": -0.06, "O2": 0.06}, "list_of_orders": [{"order": "the ground state's order (spins opposed in all of the Fe1–Fe2 pairs at 4.61 Å and all at 8.54 Å)", "energy_meV_per_magnetic_atom": -5.8}, {"order": "spins opposed in all of the Fe1–Fe2 pairs at 4.61 Å and 1/3 at 8.54 Å", "energy_meV_per_magnetic_atom": -5.8}, {"order": "spins opposed in half of the Fe1–Fe2 pairs at 4.61 Å and half at 8.54 Å", "energy_meV_per_magnetic_atom": -2.9}, {"order": "spins opposed in none of the Fe1–Fe2 pairs at 4.61 Å and 2/3 at 8.54 Å", "energy_meV_per_magnetic_atom": 0.0}, {"order": "parallel spins", "energy_meV_per_magnetic_atom": 0}]}, "ground_state": {"method": "r²SCAN+U", "program": "dft", "energy_above_hull_meV_per_atom": 0}, "notes_on_the_results": {"notes": ["By their coarse meshes of k-points, the list's energies can be several meV off.", "Its opposed Fe moments are equal, as in an antiferromagnet, and it counts as ferrimagnetic only because no symmetry relates their sites. Spins are opposed in all of the Fe1–Fe2 pairs at 4.61 Å.", "This is the lowest state found from six collinear starts. The list's distances and energies, per Fe, are from rougher runs with fewer k-points, on the structure relaxed from parallel spins. With the full k-points, and relaxed only where that promised a gain, this state lies 5.8 meV per Fe below parallel spins. Relaxing this order promised next to no gain, so its structure is the one to which the parallel start relaxed. The list leaves out the state without moments, which lies at +3027."]}}